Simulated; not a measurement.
{"formula": "Ba4RhI5", "space_group": "C2/m", "property": "relaxed structure and formation energy", "method": {"name": "r²SCAN+rVV10", "program": "our DFT code"}, "notes": ["A learned potential took the relaxation's first steps, and DFT finished it. No distortion of lower symmetry was looked for, except any that an order of spins or orbitals brings, so the crystal may be unstable against one.", "The values with spin–orbit coupling rest on a further run, with no atom moved. All the others leave it out. In our tests on six compounds, our DFT code and VASP differed by 0.01 eV per atom on average in the coupling's effect on the formation energy.", "The hull is built from a list of measured and predicted phases of these elements, in the same method. Most of those were relaxed by a learned potential and then loosely by DFT, which in a few left the potential's cell as it was.", "In our tests the cohesive energies of 22 transition metals missed by 0.4 eV per atom on average, and a compound carries its elements' errors in proportion.", "A label such as Ba1 counts that element's sites, in the structure's order.", "The formation energy is relative to bcc Ba, fcc Rh and solid I₂.", "Our list of phases has no other structure of this formula, so none was compared.", "In our tests on compounds of Rh, Ir, Pd, Pt or Au with oxygen or a halogen, the gap in r²SCAN+rVV10 was typically 30 to 50% narrower than HSE06's, which may itself be too wide."], "values": {"formation_energy_eV_per_atom": -1.561, "energy_above_hull_meV_per_atom": 83, "cohesive_energy_eV_per_atom": 3.76, "band_gap_eV": 1.34, "gap_is_direct": false, "least_direct_gap_eV": 1.4, "density_g_per_cm3": 4.73, "volume_Å3_per_atom": 45.2, "magnetic_order": "none", "formation_energy_with_spin_orbit_eV_per_atom": -1.547, "band_gap_with_spin_orbit_eV": 1.3, "least_direct_gap_with_spin_orbit_eV": 1.37, "dimensions_of_bonding": 3, "is_polar": false, "nearest_neighbours_Å": {"Ba–Rh": 3.09, "Ba–I": 3.4}, "neighbours": {"Ba1": "1 Rh at 3.09 Å and 5 I (2 at 3.40, 2 at 3.49 and 1 at 3.58 Å)", "Ba2": "2 Rh at 3.20 Å and 4 I (1 at 3.41, 1 at 3.48 and 2 at 3.52 Å)", "Rh": "6 Ba (2 at 3.09 and 4 at 3.20 Å) [octahedron, angles 83 to 97°]", "I1": "4 Ba at 3.52 Å", "I2": "4 Ba (1 at 3.48, 2 at 3.49 and 1 at 3.58 Å)", "I3": "3 Ba (2 at 3.40 and 1 at 3.41 Å)"}, "lowest_mixture_of_other_formulas": [{"formula": "BaI2", "space_group": "Pnma", "share_of_atoms": 0.54, "formation_energy_eV_per_atom": -2.096, "structure_is_from": "the Materials Project"}, {"formula": "Ba3RhI2", "space_group": "C2/m", "share_of_atoms": 0.36, "formation_energy_eV_per_atom": -1.193, "structure_is_from": "Alexandria"}, {"formula": "Ba2Rh2I", "space_group": "R-3m", "share_of_atoms": 0.1, "formation_energy_eV_per_atom": -0.82, "structure_is_by_analogy": true}], "energy_above_that_mixture_meV_per_atom": 83}, "structure": {"cell": {"a": 20.938, "b": 4.801, "c": 9.376, "beta": 106.42}, "sites": [["Ba", "4i", 0.154, 0, 0.094], ["Ba", "4i", 0.497, 0, 0.7721], ["Rh", "2a", 0, 0, 0], ["I", "2c", 0, 0, 0.5], ["I", "4i", 0.331, 0, 0.1646], ["I", "4i", 0.3276, 0, 0.641]], "relaxed_in": "r²SCAN+rVV10", "before_relaxation": {"source": "a calculated one from the Alexandria database", "space_group": "C2/m", "cell": {"a": 21.408, "b": 4.918, "c": 9.637, "beta": 105.54}, "sites": [["Ba", "4i", 0.1527, 0, 0.0945], ["Ba", "4i", 0.4992, 0, 0.7731], ["Rh", "2a", 0, 0, 0], ["I", "2c", 0, 0, 0.5], ["I", "4i", 0.3304, 0, 0.1536], ["I", "4i", 0.3325, 0, 0.6506]]}}, "notes_on_the_results": {"notes": ["Through its 5 I, Ba1 shares edges with 4 Ba, and corners with 5 Ba (Ba–I–Ba 80 to 179°). Through its 4 I, Ba2 shares an edge with 1 Ba, and corners with 9 Ba (Ba–I–Ba 80 to 180°). That count leaves out Rh.", "No moments survive from a start with parallel spins.", "The band gap is indirect, from the zone-boundary point k = (0.5, 0.5, −0.5) to the zone-boundary point k = (0, 0, 0.5). The least direct gap lies at the zone-boundary point k = (0.5, 0.5, −0.5). Here k is in the reciprocal axes of the conventional cell."], "on_the_method": {"known_error": "On compounds with a large volume per atom in our tests, it missed measured formation enthalpies by 0.06 eV per atom and volumes by 1.7% on average. Its competing phases and elements may have used any of our builds. Put on one zero, their energies agreed within 0.13 meV per atom in nine of ten, but about one magnetic run in fifty ended in another state."}}, "run_times": {"relaxation_and_ground_state": ["The learned potential PET-MAD, first guess at the structure, which DFT may not use (10 atoms): 12 s on 4 vCPUs (AMD EPYC).", "Our DFT code, r²SCAN+rVV10 single point, 2 runs (10 atoms): 8 s (15 k-points) and 20 s (24 k-points, spin-polarised) on 4 vCPUs (Intel Xeon).", "Our DFT code, r²SCAN+rVV10 relaxation, 2 runs (10 atoms): 14 s (24 k-points, 7 steps) and 21 s (96 k-points, 2 steps) on 16 vCPUs (Intel Xeon).", "Our DFT code, r²SCAN+rVV10 single point with band energies, 3 runs (10 atoms, 24 k-points): from 17 s (bands at 75 k-points) to 19 s (bands at 30 k-points) on 16 vCPUs (Intel Xeon), summing to 54 s.", "Our DFT code, r²SCAN+rVV10+SOC single point with band energies (10 atoms, 15 k-points, bands at 10 k-points): 34 s on 16 vCPUs (Intel Xeon).", "Together these used 35 vCPU-minutes."]}}